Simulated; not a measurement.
{"formula": "Sr2V0.25Sn0.75O4", "space_group": "I4/mmm", "property": "random alloy", "of": {"alloy": "Sr2V1-xSnxO4", "x": 0.75}, "method": {"name": "r²SCAN+U (U = 1 eV on V) on a special quasirandom cell of 112 atoms, at 0 K and without the entropy of mixing; the gap is HSE06's without spin–orbit coupling, from that cell's highest filled level to its lowest empty one", "program": "The DFT code, and icet 4.0 for the arrangement", "known_error": "In our tests on seven magnetic oxides of Ti or V, HSE06's gap was 0.9 to 2.2 eV wider than the measured one."}, "notes": ["The gap is that of one small arrangement, whose outermost levels may lie on a few atoms, so it can differ in a larger cell.", "In our tests two codes' mixing energies differed by up to 1.3 meV per atom, which here would be 0.05 eV in the interaction parameter.", "HSE06 can hold up the moments of an open d shell, and open a false gap in a compound that is really a metal, or make a real gap far too wide.", "r²SCAN+U can choose the wrong magnetic order for an end member, or give one to a crystal that really has none.", "The cell holds only 4 V atoms, so it is a rough stand-in for a random alloy.", "The distances are means over each shared site's 6 nearest atoms."], "caution": "Some of these results are doubtful; see the notes after them.", "structure": {"cell": {"a": 4.033, "c": 12.478}, "sites": [["Sr", "4e", 0, 0, 0.355], [{"V": 0.25, "Sn": 0.75}, "2a", 0, 0, 0], ["O", "4c", 0, 0.5, 0], ["O", "4e", 0, 0, 0.1609]], "relaxed_in": "r²SCAN+U", "starting_structure": "one between the relaxed Sr2VO4 and Sr2SnO4, both begun in the structure of Sr2VO4, which is a measured one from the Crystallography Open Database"}, "values": {"band_gap_eV": 2.99, "mixing_energy_meV_per_atom": 3.4, "interaction_parameter_eV_per_shared_site": 0.126, "formation_energy_eV_per_atom": -2.79, "net_spin_moment_μB_per_atom": 0.0, "mean_sizes_of_spin_moments_in_atomic_spheres_μB": {"V": 0.79}, "density_g_per_cm3": 5.58, "volume_Å3_per_atom": 14.49, "volume_above_vegards_law_percent": 0.3, "mean_nearest_neighbour_distances_Å": {"V–O": 1.95, "Sn–O": 2.05}}, "ground_state": {"method": "r²SCAN+U", "program": "dft", "energy_above_hull_meV_per_atom": 13}, "notes_on_the_results": {"notes": ["By a learned potential, Sr2SnO4 would distort in this structure and gain 12 meV per atom. Its energy and volume leave that out, while the alloy's cell was free to distort, so the mixing energy may be too low, and the departure from Vegard's law may be the distortion's.", "Among measured and predicted phases the hull is of Sr2SnO4 (P4_2/ncm), Sr3V2O8 (R-3m), SrO (Fm-3m) and Sn, and lies 10 meV per atom below the end members in this structure, from which the mixing energy is taken.", "The cell's spins were started in the antiferromagnetic order that was found for Sr2VO4, with its ions' orbitals filled as in the end members. No other start was tried, so a lower state may exist, and a real alloy's spins may be disordered. The mixing energy is taken from each end member's own lowest state, which for Sr2SnO4 has no moments.", "A U can give moments to a compound with one d electron that really has none, as it does the metal SrVO₃, and VO₂, whose ions really pair. An end member here has similarly small moments, so the alloy's values may share that doubt.", "The structure is the supercell's average, in Sr2VO4's symmetry, and the atoms lie up to 0.31 Å from its sites. A learned potential took the relaxation's first steps, and DFT finished it.", "The formation energy is relative to fcc Sr (ferromagnetic in r²SCAN, unlike the real metal; the moments lower that metal by about 8 meV per Sr atom), grey Sn, V's fitted energy and O₂'s fitted energy."]}, "run_times": {"this_property": ["r²SCAN+U single point, 20 runs: from 5 s (7 atoms, 100 k-points, spin-polarised) to 1.9 min (14 atoms, 256 k-points, spin-polarised) on 4 vCPUs, summing to 7.6 min.", "r²SCAN+U single point, 2 runs (spin-polarised): 7 s (14 atoms, 144 k-points, light settings) and 11 min (112 atoms, 36 k-points) on 16 vCPUs (AMD EPYC).", "r²SCAN+U single point (14 atoms, 50 k-points, spin-polarised): 3 s on one H100 GPU.", "r²SCAN+U search for the lowest filling of the orbitals, 5 runs (spin-polarised, light settings): from 4 s to 21 min (both of those: 14 atoms, 3×3×3 k-mesh) on 4 vCPUs, summing to 27 min.", "r²SCAN+U relaxation, 2 runs (spin-polarised): 24 s (7 atoms, 243 k-points, 7 steps) and 77 s (14 atoms, 120 k-points, 16 steps) on 4 vCPUs (Intel Xeon).", "r²SCAN+U relaxation, 2 runs (14 atoms, spin-polarised): 4 s (120 k-points, 3 steps) and 4 s (200 k-points, 6 steps) on one H100 GPU.", "r²SCAN+U relaxation, 3 runs (spin-polarised): from 17 s (14 atoms, 200 k-points, 2 steps) to 14 min (112 atoms, 18 k-points, 6 steps) on 16 vCPUs (AMD EPYC), summing to 15 min.", "r²SCAN+U single point (14 atoms, 48 k-points, spin-polarised): 49 s on 4 vCPUs (Intel Xeon Platinum 8375C).", "r²SCAN+U single point with band energies, 3 runs (14 atoms, 200 k-points, spin-polarised): from 22 s (bands at 17 k-points) to 68 s (bands at 128 k-points) on 4 vCPUs (Intel Xeon), summing to 2.1 min.", "r²SCAN+U single point with band energies, 2 runs (112 atoms, 36 k-points, spin-polarised): 13 min (bands at 14 k-points) and 22 min (bands at 54 k-points) on 16 vCPUs (AMD EPYC).", "The learned potential PET-MAD, first guess at the structure, which DFT may not use (7 atoms): 12 s on 4 vCPUs (AMD EPYC).", "r²SCAN single point, 3 runs (7 atoms): from 7 s (100 k-points, spin-polarised) to 9 s (400 k-points) on 4 vCPUs (AMD EPYC), summing to 23 s.", "r²SCAN relaxation, 2 runs (7 atoms): 8 s (75 k-points, 7 steps) and 9 s (100 k-points, 5 steps) on 4 vCPUs (AMD EPYC).", "r²SCAN single point with band energies, 2 runs (7 atoms, 400 k-points): 7 s (bands at 7 k-points) and 12 s (bands at 60 k-points) on 4 vCPUs (AMD EPYC).", "The learned potential PET-OMat, relaxations of the shaken end members, with the choice of their supercell (112 atoms): 57 s on 4 vCPUs (Intel Xeon).", "icet and the learned potential PET-OMat, search for a special quasirandom structure, and its relaxation to start DFT from (112 atoms): 50 s on 4 vCPUs (Intel Xeon).", "HSE06 single point with band energies (112 atoms, 4 k-points, bands at 1 k-point, spin-polarised): 6.9 min on 32 vCPUs (AMD EPYC).", "Together these used 23 vCPU-hours and 11 s of an H100.", "Its runs, timed or not, include those on its pure end members."]}}